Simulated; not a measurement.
{"formula": "Mn3O4", "space_group": "I4_1/amd", "property": "an error bar on a formation energy", "method": {"name": "BEEF-vdW's ensemble, starting from the crystal as relaxed in r²SCAN+U (U = 1.7 eV on Mn)", "program": "VASP 6.6.1", "settings": {"compare": "elements"}, "run_in": "BEEF-vdW", "as_run": ["Energies in BEEF-vdW, by VASP. Each spread is one standard deviation over its ensemble of functionals, with the structures and densities held.", "The crystal was relaxed again in BEEF-vdW, from its ground state's magnetic order, and its volume grew by 3.0%."], "by_quantity": ["formation energy: BEEF-vdW, with its ensemble's spread"], "in_general": "The crystal, its elements and competing phases are relaxed in BEEF-vdW, a trained functional with an ensemble of variants (Wellendorff et al., 2012). Of our 124 nonmagnetic compounds, 65% had a measured enthalpy within one spread. BEEF-vdW's formation enthalpies were 0.18 eV per atom too shallow for insulators, 0.12 for carbides, nitrides and borides, and about right for intermetallics. The spread misses errors that all variants share, as in NiO. VASP gives the energies, their parts, forces and stresses, and ASE makes the ensemble's members from the parts. Our own scripts step the structures to their minima, take differences between phases, and work out the members' spread and shares."}, "notes": ["Energies in BEEF-vdW, by VASP. Each spread is one standard deviation over its ensemble of functionals, with the structures and densities held.", "It wasn't set against any competing phase.", "BEEF-vdW is run without the Hubbard U that the ground state had on Mn, so a partly filled shell's gap may shrink or close.", "All the ensemble's functionals are GGAs, so its spread leaves out what a U or exact exchange would do to d or f electrons with moments. Our 124 test compounds had no moments."], "values": {"formation_energy_in_BEEF-vdW_in_eV_per_atom": -1.747, "spread_of_the_formation_energy_over_BEEF-vdW's_ensemble_in_eV_per_atom": 0.289}, "structure": {"origin_choice": 2, "cell": {"a": 5.78, "c": 9.48}, "sites": [["Mn", "4a", 0, 0.75, 0.125], ["Mn", "8d", 0, 0, 0.5], ["O", "16h", 0, 0.0277, 0.258]], "relaxed_in": "r²SCAN+U (U = 1.7 eV on Mn)", "starting_structure": "a measured one from the Crystallography Open Database"}, "notes_on_the_results": {"notes": ["The crystal was relaxed again in BEEF-vdW, from its ground state's magnetic order, and its volume grew by 3.0%.", "Formation energy: −1.747 eV per atom, with a spread of 0.289, from α-Mn (space group I-43m, taken as ferrimagnetic, unlike the real metal) and O₂ molecules."], "on_the_method": {"uncertainty_of_the_calculation": {"formation energy": "0.29 eV per atom"}}}, "run_times": {"this_calculation": ["VASP, BEEF-vdW single point, 2 runs (14 atoms, spin-polarised): 89 s (32 k-points, light settings) and 2.8 min (5×5×5 k-mesh) on 16 vCPUs.", "The learned potential PET-OMat, finite-difference Hessian to precondition DFT's relaxation (14 atoms): 11 s on 4 vCPUs (AMD EPYC).", "VASP, BEEF-vdW relaxation (14 atoms, 4×4×4 k-mesh, spin-polarised, 5 steps): 14 min on 16 vCPUs (AMD EPYC).", "VASP, BEEF-vdW single point with its error ensemble, 2 runs (spin-polarised): 3.7 min (14 atoms, 5×5×5 k-mesh) and 4.4 min (2 atoms, 1 k-point) on 16 vCPUs (AMD EPYC).", "VASP, BEEF-vdW single point with its error ensemble (29 atoms, 6×6×6 k-mesh, spin-polarised): 30 min on 32 vCPUs (AMD EPYC).", "Together these used 23 vCPU-hours."]}}